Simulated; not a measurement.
{"material": "amorphous Mg₀.₅Y₀.₅O₀.₉₁N₀.₂₃ on monolayer WS₂", "family": "amorphous insulators on monolayer channels", "design": {"channel": "WS2", "host": "Y", "guest": "Mg", "share": 0.5, "nitrogen": 0.2}, "what": "one periodic stack of amorphous Mg₀.₅Y₀.₅O₀.₉₁N₀.₂₃ and monolayer WS₂, with two interfaces", "formula": "Mg29W12Y29H8N13O57S24", "method": "A stack is periodic, with one perfect trigonal prismatic sheet of 12 formula units between the two faces of a film of the insulator. The film was melted and quenched alone by the learned potential PET-MAD, with every mass set to 25 u, and four hydrogens on each face, which extra anions balance (two H₂O in an oxide). Restraints kept it within 21 Å, the anions apart, and each hydrogen on an anion near its face. That potential, with D3's dispersion, laid the sheet on the film and set the stack's height. Then r²SCAN+rVV10 relaxed its atoms for up to about eight steps at Γ, and r²SCAN at one other k-point lined up the sheet and the film's middle by the potentials at their atoms. The insulator's edges are medians over 6 cells of the glass alone, which PET-MAD quenched and r²SCAN relaxed. They are from PBE0 with 1/ε∞ of exact exchange, in one snapshot of PET-MAD's zero-point and 300 K vibrations. The sheet is cut from the 2H crystal, as r²SCAN+rVV10 relaxes that. Its edges are the free sheet's in HSE06, each moved as spin–orbit coupling moves r²SCAN's. The code is our DFT code, but for the crystal, the spin–orbit shifts and the glass's ε∞, which are VASP's.", "check_against_measurements": {"summary": "This method failed its check, against 20 barriers for holes by photoemission on MoS₂ and WS₂ of one or more layers. A change of insulator was 1.31 eV off (root mean square), where 0.5 was allowed and predicting no change gives 1.28. The values were 1.0 eV off, and the worst, one each of TiO₂ and ZnO, 2.5 eV. Three changes of channel on silica were 0.95 eV off, against 0.57. Six conduction edges by internal photoemission were from 0.4 eV too low to 1.4 eV too high. These figures are from before hydrogen was tethered to the anions in the melt. The channel's gap, which the barrier for electrons subtracts, is unchecked, as are the density, the permittivity and the bonds.", "properties": {}}, "caveats": ["The barriers rest on the dipoles of the film's faces, which the potential and the assumed amount of hydrogen set, and the standard errors leave that out. The potential feels no long-range field, and nothing keeps a film unpolarised. So a stack's barriers are for the film's middle, between faces whose own can differ by 2 eV. An insulator that is grown on a sheet may meet it quite differently, and its screening of the sheet's gap isn't included.", "A stack has a gap if r²SCAN gives it over 0.3 eV at its one k-point. The others are averaged in, and the mean is unsound if they are the majority.", "By our own rule, a cell is partly crystallised if its cations' strongest Bragg peak is over half a perfect crystal's. Glassy ones have 0.15 to 0.4 of it, and some lie between.", "The hybrid's gaps of these glasses can miss those of real films by about 2 eV either way. Silica's is 9.9 eV against a measured 8.9 (Afanas'ev and Stesmans, 2000).", "The quick quench leaves defects in some films, such as molecules of water, or silicon with under four anions."], "against_photoemission": "This very pair wasn't compared. In the check's Y₂O₃ on monolayer WS₂, the barrier for holes is 1.40 eV below one group's measured value. Nitrogen moves the valence edge, and this design may miss by another amount.", "this_stack": {"electron_barrier_ev": 2.231, "hole_barrier_ev": -0.363, "r2scan_gap_at_one_k_point_ev": 0.773}, "mean_of_all_stacks": {"electron_barrier_ev": null, "hole_barrier_ev": null, "percent_with_a_gap": 31.25}, "partly_crystallised": false, "strongest_bragg_peak_of_the_cations": 0.236, "closest_pair_across_without_hydrogen": {"atoms": "S–Mg", "angstrom": 2.58}, "hydrogens_on_no_anion": 0, "oxygens_with_two_or_more_hydrogens": 0, "quench_ps": 14.4, "structure_from_learned_potential": {"lattice_angstrom": [[10.97, 0.0, 0.0], [-5.485, 9.5, 0.0], [0.0, 0.0, 24.864]], "sites_fractional": [["W", 0.1618, 0.6752, 0.0678], ["S", 0.8256, 0.3403, 0.0069], ["S", 0.8297, 0.3418, 0.1318], ["W", 0.3291, 0.0084, 0.0689], ["S", 0.9943, 0.6722, 0.0047], ["S", 0.9954, 0.6756, 0.1308], ["W", 0.1624, 0.1741, 0.0672], ["S", 0.8288, 0.8405, 0.0027], ["S", 0.8275, 0.8408, 0.128], ["W", 0.3278, 0.5074, 0.0664], ["S", 0.9962, 0.1755, 0.0035], ["S", 0.9945, 0.1719, 0.1291], ["W", 0.495, 0.8416, 0.0666], ["S", 0.1602, 0.5079, 0.0044], ["S", 0.1617, 0.5077, 0.1301], ["W", 0.4962, 0.341, 0.0694], ["S", 0.1646, 0.0085, 0.0042], ["S", 0.1603, 0.0075, 0.1307], ["W", 0.6608, 0.6735, 0.0659], ["S", 0.3321, 0.3405, 0.0056], ["S", 0.3275, 0.3427, 0.1307], ["W", 0.8301, 0.0082, 0.0653], ["S", 0.494, 0.675, 0.0028], ["S", 0.4933, 0.6742, 0.1275], ["W", 0.662, 0.1747, 0.0694], ["S", 0.3287, 0.8433, 0.0054], ["S", 0.3293, 0.8402, 0.1312], ["W", 0.8276, 0.5078, 0.0688], ["S", 0.4967, 0.1747, 0.0065], ["S", 0.4953, 0.1741, 0.1329], ["W", 0.9962, 0.8414, 0.0666], ["S", 0.6605, 0.5041, 0.0053], ["S", 0.6622, 0.5112, 0.1312], ["W", 0.9943, 0.34, 0.0675], ["S", 0.6619, 0.0111, 0.0045], ["S", 0.6652, 0.0052, 0.1292], ["Y", 0.8769, 0.2131, 0.7239], ["Y", 0.7023, 0.5082, 0.4781], ["O", 0.0132, 0.6058, 0.831], ["Mg", 0.6044, 0.6379, 0.3779], ["Y", 0.5262, 0.1709, 0.8064], ["O", 0.8149, 0.494, 0.2733], ["Y", 0.2851, 0.6325, 0.37], ["Y", 0.4305, 0.5669, 0.7436], ["N", 0.1861, 0.788, 0.5835], ["Mg", 0.4484, 0.1702, 0.4746], ["Y", 0.5962, 0.3324, 0.5834], ["Mg", 0.1479, 0.584, 0.7436], ["Y", 0.1271, 0.5308, 0.8811], ["Mg", 0.4196, 0.0788, 0.3717], ["O", 0.0116, 0.2125, 0.7888], ["Mg", 0.675, 0.634, 0.6331], ["O", 0.8468, 0.1184, 0.5597], ["O", 0.4745, 0.2919, 0.8636], ["N", 0.8518, 0.9971, 0.7004], ["O", 0.8544, 0.9372, 0.8221], ["O", 0.5207, 0.7456, 0.3565], ["Y", 0.3394, 0.8808, 0.2672], ["O", 0.4339, 0.1356, 0.6148], ["Mg", 0.2812, 0.8265, 0.5036], ["Mg", 0.8116, 0.9287, 0.4008], ["O", 0.9461, 0.4458, 0.7354], ["N", 0.9599, 0.2867, 0.2492], ["O", 0.5837, 0.6712, 0.8143], ["O", 0.7119, 0.4581, 0.7899], ["O", 0.5725, 0.4979, 0.3229], ["O", 0.9374, 0.2894, 0.4576], ["Mg", 0.754, 0.8064, 0.7586], ["O", 0.9288, 0.6966, 0.4832], ["O", 0.193, 0.033, 0.8281], ["O", 0.2755, 0.0013, 0.4972], ["Y", 0.7101, 0.1637, 0.2787], ["N", 0.2013, 0.3197, 0.8883], ["O", 0.1169, 0.1654, 0.3225], ["Y", 0.1213, 0.4732, 0.5042], ["Mg", 0.8597, 0.3983, 0.813], ["O", 0.3115, 0.0791, 0.2918], ["O", 0.2348, 0.2582, 0.6181], ["Y", 0.1838, 0.8296, 0.8248], ["O", 0.2633, 0.7551, 0.8922], ["Mg", 0.1973, 0.3564, 0.8065], ["Mg", 0.5564, 0.1075, 0.663], ["Y", 0.4501, 0.7796, 0.8516], ["Mg", 0.3058, 0.3532, 0.5509], ["Y", 0.9552, 0.6543, 0.5709], ["Mg", 0.7163, 0.8947, 0.2173], ["O", 0.5439, 0.0687, 0.4335], ["O", 0.4165, 0.9308, 0.8071], ["O", 0.8764, 0.6549, 0.6549], ["O", 0.7302, 0.278, 0.6452], ["O", 0.4525, 0.3323, 0.5157], ["O", 0.4519, 0.1206, 0.7244], ["Y", 0.5341, 0.7019, 0.5202], ["Y", 0.035, 0.5538, 0.2694], ["O", 0.378, 0.8894, 0.3513], ["O", 0.3969, 0.2334, 0.4049], ["O", 0.0797, 0.7744, 0.276], ["O", 0.1331, 0.0093, 0.6764], ["O", 0.9636, 0.4663, 0.5589], ["O", 0.6653, 0.8966, 0.4556], ["O", 0.5641, 0.4228, 0.6608], ["N", 0.2696, 0.5678, 0.8065], ["O", 0.5575, 0.5728, 0.4524], ["N", 0.3125, 0.5437, 0.5622], ["Y", 0.7847, 0.6828, 0.274], ["Mg", 0.6889, 0.4188, 0.3337], ["O", 0.2787, 0.5811, 0.6844], ["N", 0.9155, 0.3336, 0.8858], ["O", 0.5039, 0.9117, 0.6706], ["Mg", 0.0756, 0.9346, 0.4693], ["O", 0.9893, 0.0395, 0.4369], ["Y", 0.0681, 0.9392, 0.3227], ["Y", 0.0334, 0.0273, 0.7683], ["Mg", 0.0417, 0.8005, 0.6963], ["O", 0.0534, 0.5256, 0.3524], ["Mg", 0.7325, 0.7988, 0.875], ["N", 0.8073, 0.109, 0.3535], ["Mg", 0.369, 0.3782, 0.4483], ["N", 0.282, 0.4296, 0.3848], ["N", 0.572, 0.9487, 0.2522], ["O", 0.461, 0.8588, 0.5361], ["O", 0.8871, 0.9237, 0.2605], ["Mg", 0.8805, 0.2921, 0.5973], ["Y", 0.7549, 0.2529, 0.4118], ["Y", 0.0605, 0.2458, 0.3985], ["O", 0.6352, 0.7738, 0.5949], ["Y", 0.9898, 0.0779, 0.628], ["Y", 0.6505, 0.0432, 0.511], ["Mg", 0.5967, 0.4892, 0.8485], ["Y", 0.3528, 0.2295, 0.6854], ["Y", 0.346, 0.7383, 0.6147], ["Y", 0.2252, 0.0043, 0.5831], ["Y", 0.7683, 0.4626, 0.7043], ["N", 0.6132, 0.6883, 0.2326], ["Mg", 0.9338, 0.103, 0.2913], ["O", 0.6591, 0.268, 0.5052], ["O", 0.2832, 0.6595, 0.2766], ["Mg", 0.2034, 0.4212, 0.6357], ["Y", 0.8177, 0.1102, 0.8519], ["Mg", 0.9871, 0.1228, 0.5069], ["O", 0.3154, 0.3363, 0.7513], ["O", 0.9335, 0.7876, 0.7623], ["O", 0.8185, 0.768, 0.3597], ["O", 0.1202, 0.8842, 0.3966], ["O", 0.1763, 0.2979, 0.4894], ["O", 0.1883, 0.7805, 0.7348], ["N", 0.7643, 0.6406, 0.8876], ["Y", 0.0059, 0.6605, 0.4066], ["Mg", 0.6623, 0.8732, 0.6635], ["Mg", 0.2811, 0.1849, 0.8784], ["Mg", 0.3855, 0.9135, 0.7299], ["O", 0.1939, 0.6626, 0.4521], ["O", 0.7836, 0.4665, 0.4036], ["O", 0.0341, 0.9942, 0.5495], ["Mg", 0.8641, 0.6477, 0.8192], ["O", 0.624, 0.6996, 0.7008], ["Mg", 0.5653, 0.9301, 0.3848], ["O", 0.7115, 0.5591, 0.5628], ["N", 0.7272, 0.1866, 0.791], ["O", 0.0092, 0.2842, 0.6482], ["O", 0.6465, 0.9135, 0.8903], ["O", 0.6057, 0.2194, 0.3365], ["Mg", 0.4943, 0.7371, 0.2783], ["Y", 0.3539, 0.3204, 0.3329], ["H", 0.9676, 0.2816, 0.2084], ["H", 0.0612, 0.3216, 0.2616], ["H", 0.31, 0.1151, 0.2565], ["H", 0.5514, 0.5996, 0.2115], ["H", 0.1112, 0.2735, 0.9105], ["H", 0.2773, 0.3857, 0.9144], ["H", 0.8514, 0.3403, 0.9139], ["H", 0.8131, 0.6253, 0.9193]]}, "structure_after_r2scan": {"lattice_angstrom": [[10.97, 0.0, 0.0], [-5.485, 9.5, 0.0], [0.0, 0.0, 24.864]], "sites_fractional": [["W", 0.1434, 0.7013, 0.0657], ["S", 0.8089, 0.3673, 0.0026], ["S", 0.8099, 0.3671, 0.1289], ["W", 0.3098, 0.0338, 0.0666], ["S", 0.9775, 0.7, 0.0018], ["S", 0.9759, 0.7014, 0.1286], ["W", 0.1427, 0.1995, 0.0656], ["S", 0.8097, 0.8652, 0.0002], ["S", 0.8081, 0.8671, 0.1248], ["W", 0.3099, 0.5351, 0.066], ["S", 0.9783, 0.2022, 0.0009], ["S", 0.973, 0.1965, 0.1268], ["W", 0.4768, 0.8682, 0.064], ["S", 0.1421, 0.5331, 0.003], ["S", 0.1412, 0.533, 0.129], ["W", 0.4781, 0.3673, 0.0672], ["S", 0.1458, 0.0353, 0.0018], ["S", 0.1413, 0.0328, 0.1289], ["W", 0.6407, 0.6985, 0.0636], ["S", 0.3132, 0.3683, 0.0048], ["S", 0.3088, 0.3672, 0.1297], ["W", 0.8083, 0.0342, 0.0621], ["S", 0.4737, 0.6994, 0.0006], ["S", 0.4775, 0.7029, 0.1274], ["W", 0.643, 0.2001, 0.0655], ["S", 0.3088, 0.869, 0.0025], ["S", 0.3117, 0.8669, 0.1294], ["W", 0.8093, 0.5342, 0.0654], ["S", 0.4756, 0.2006, 0.0033], ["S", 0.4774, 0.1995, 0.1302], ["W", 0.9778, 0.8675, 0.0643], ["S", 0.6405, 0.5298, 0.0021], ["S", 0.645, 0.5366, 0.1285], ["W", 0.975, 0.3657, 0.0652], ["S", 0.6412, 0.0361, 0.9999], ["S", 0.6445, 0.0332, 0.1269], ["Y", 0.8794, 0.2061, 0.7244], ["Y", 0.7077, 0.4999, 0.4792], ["O", 0.014, 0.5995, 0.8353], ["Mg", 0.6082, 0.6317, 0.3783], ["Y", 0.531, 0.1627, 0.8072], ["O", 0.8226, 0.4975, 0.2728], ["Y", 0.2897, 0.6251, 0.3697], ["Y", 0.4358, 0.5582, 0.7443], ["N", 0.1929, 0.78, 0.5848], ["Mg", 0.4509, 0.1615, 0.4753], ["Y", 0.6019, 0.3258, 0.5841], ["Mg", 0.1541, 0.5762, 0.7413], ["Y", 0.1317, 0.5245, 0.8807], ["Mg", 0.4293, 0.0757, 0.3712], ["O", 0.0137, 0.2036, 0.7894], ["Mg", 0.6804, 0.6269, 0.6341], ["O", 0.8557, 0.1158, 0.5578], ["O", 0.4806, 0.2845, 0.8652], ["N", 0.8545, 0.9894, 0.7022], ["O", 0.8592, 0.9289, 0.8237], ["O", 0.5246, 0.7384, 0.3552], ["Y", 0.342, 0.8765, 0.268], ["O", 0.4388, 0.1287, 0.6151], ["Mg", 0.2888, 0.8198, 0.5042], ["Mg", 0.8156, 0.9229, 0.4014], ["O", 0.9512, 0.4396, 0.7371], ["N", 0.9683, 0.2861, 0.2531], ["O", 0.587, 0.6628, 0.8166], ["O", 0.7173, 0.4528, 0.7914], ["O", 0.5765, 0.4937, 0.3218], ["O", 0.9547, 0.3127, 0.4511], ["Mg", 0.7601, 0.8012, 0.759], ["O", 0.936, 0.6886, 0.4844], ["O", 0.1975, 0.0218, 0.8276], ["O", 0.2778, 0.9919, 0.4975], ["Y", 0.7186, 0.155, 0.2817], ["N", 0.2034, 0.3104, 0.886], ["O", 0.1215, 0.1546, 0.3251], ["Y", 0.1278, 0.4678, 0.5049], ["Mg", 0.8647, 0.393, 0.8136], ["O", 0.3191, 0.0746, 0.2944], ["O", 0.2389, 0.2475, 0.6186], ["Y", 0.189, 0.82, 0.8252], ["O", 0.2717, 0.7451, 0.8947], ["Mg", 0.1985, 0.3511, 0.8046], ["Mg", 0.5601, 0.099, 0.663], ["Y", 0.4571, 0.7734, 0.8521], ["Mg", 0.3108, 0.3442, 0.5516], ["Y", 0.9614, 0.6482, 0.5721], ["Mg", 0.7202, 0.8889, 0.2187], ["O", 0.5476, 0.0608, 0.4342], ["O", 0.4218, 0.9233, 0.8084], ["O", 0.8817, 0.6463, 0.6562], ["O", 0.7357, 0.2694, 0.6465], ["O", 0.4582, 0.3249, 0.5164], ["O", 0.458, 0.1129, 0.7251], ["Y", 0.5423, 0.6943, 0.5213], ["Y", 0.0418, 0.5536, 0.2683], ["O", 0.3873, 0.8861, 0.3505], ["O", 0.404, 0.2284, 0.4055], ["O", 0.0953, 0.7766, 0.2722], ["O", 0.1369, 0.0024, 0.6792], ["O", 0.969, 0.4595, 0.5595], ["O", 0.6674, 0.8867, 0.456], ["O", 0.5684, 0.4142, 0.662], ["N", 0.2734, 0.564, 0.8063], ["O", 0.5642, 0.566, 0.4528], ["N", 0.3209, 0.5357, 0.5625], ["Y", 0.7822, 0.6766, 0.2748], ["Mg", 0.6951, 0.4155, 0.333], ["O", 0.2859, 0.5714, 0.6847], ["N", 0.9195, 0.3257, 0.8897], ["O", 0.5081, 0.9035, 0.6718], ["Mg", 0.0755, 0.9177, 0.4694], ["O", 0.9908, 0.028, 0.4397], ["Y", 0.0719, 0.929, 0.3229], ["Y", 0.0382, 0.0197, 0.7685], ["Mg", 0.0458, 0.7926, 0.6978], ["O", 0.0618, 0.5267, 0.35], ["Mg", 0.7368, 0.791, 0.876], ["N", 0.8082, 0.0965, 0.3546], ["Mg", 0.3766, 0.3738, 0.4492], ["N", 0.287, 0.4233, 0.3854], ["N", 0.5775, 0.9456, 0.2479], ["O", 0.4674, 0.8507, 0.5368], ["O", 0.8906, 0.9194, 0.259], ["Mg", 0.8866, 0.2854, 0.5979], ["Y", 0.7585, 0.2486, 0.4127], ["Y", 0.0673, 0.2377, 0.402], ["O", 0.6428, 0.7685, 0.5962], ["Y", 0.994, 0.0684, 0.6302], ["Y", 0.6547, 0.0343, 0.5113], ["Mg", 0.5996, 0.4817, 0.8489], ["Y", 0.3571, 0.2203, 0.686], ["Y", 0.3536, 0.7303, 0.6148], ["Y", 0.23, 0.9954, 0.5836], ["Y", 0.7722, 0.4553, 0.7052], ["N", 0.6141, 0.6821, 0.229], ["Mg", 0.9417, 0.0974, 0.2929], ["O", 0.666, 0.2619, 0.5052], ["O", 0.2881, 0.6555, 0.2748], ["Mg", 0.2086, 0.4126, 0.6355], ["Y", 0.8238, 0.1025, 0.8523], ["Mg", 0.9959, 0.1056, 0.5106], ["O", 0.3206, 0.3269, 0.7529], ["O", 0.9388, 0.7803, 0.7636], ["O", 0.8216, 0.7657, 0.3585], ["O", 0.1196, 0.8694, 0.3961], ["O", 0.1769, 0.2857, 0.4908], ["O", 0.1928, 0.7725, 0.7357], ["N", 0.7661, 0.632, 0.8907], ["Y", 0.0121, 0.6471, 0.4087], ["Mg", 0.6658, 0.8648, 0.6649], ["Mg", 0.2854, 0.18, 0.8737], ["Mg", 0.3901, 0.9058, 0.7308], ["O", 0.2045, 0.6577, 0.4521], ["O", 0.7868, 0.4619, 0.4033], ["O", 0.0334, 0.9757, 0.5531], ["Mg", 0.8672, 0.6423, 0.8208], ["O", 0.6289, 0.6911, 0.7023], ["Mg", 0.5695, 0.9211, 0.3866], ["O", 0.7164, 0.5523, 0.5638], ["N", 0.7323, 0.1801, 0.7931], ["O", 0.0142, 0.2759, 0.6493], ["O", 0.6526, 0.9069, 0.8934], ["O", 0.6142, 0.2164, 0.3365], ["Mg", 0.4964, 0.7312, 0.2771], ["Y", 0.3577, 0.3135, 0.3338], ["H", 0.9934, 0.2837, 0.2138], ["H", 0.0636, 0.3268, 0.2725], ["H", 0.3285, 0.1173, 0.2596], ["H", 0.5413, 0.5892, 0.2126], ["H", 0.1132, 0.2658, 0.9082], ["H", 0.2801, 0.3776, 0.9116], ["H", 0.8381, 0.3263, 0.9097], ["H", 0.8189, 0.6103, 0.919]]}, "definitions": "The barrier for holes is the channel's valence edge less the insulator's, and that for electrons is the insulator's conduction edge less the channel's. By our own rule, the glass's valence edge passes over one filled level for every 20 anions, which in oxides usually puts it 0.2 to 0.7 eV under the highest, and with nitrogen can put it further. Its conduction edge passes over up to as many empty levels that are spread over fewer than ten atoms.", "notes_on_the_results": {"why_null": "Most of this design's stacks have no gap, so charge can cross their interfaces and pin the line-up. The mean barriers are left null, as are those of each stack with no gap."}, "run_times": ["r²SCAN and HSE06 on the channel in our DFT code, 2 runs (3 to 12 atoms): 22 to 28 s each on 16 vCPUs (AMD EPYC, Intel Xeon).", "melt, quench and vibrations of the glass with PET-MAD, 6 runs (111 atoms): 2,197 to 2,276 s each on 4 vCPUs (AMD EPYC).", "r²SCAN relaxation of the glass in our DFT code, 6 runs (111 atoms): 124 to 615 s each on 16 vCPUs (AMD EPYC, Intel Xeon).", "levels of the glass in our DFT code, once with HSE06 and twice with dielectric-dependent PBE0, 6 runs (111 atoms): 266 to 409 s each on 16 vCPUs (AMD EPYC).", "melt and quench of the film with PET-MAD, 16 runs (136 atoms): 1,553 to 2,861 s each on 4 vCPUs (AMD EPYC).", "relaxation of the sheet on the film with PET-MAD and D3, 16 runs (172 atoms): 192 to 574 s each on 4 vCPUs (AMD EPYC, Intel Xeon).", "r²SCAN+rVV10 relaxation of the stack in our DFT code, 16 runs (172 atoms): 74 to 234 s each on 16 vCPUs (AMD EPYC)."]}